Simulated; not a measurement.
{"material": "amorphous SiO₂/largely crystalline HfO₂ with an oxide layer of 50% Ge and 50% Pm", "family": "dipole layers between amorphous silica and largely crystalline hafnia", "design": {"dopant": "Pm", "codopant": "Ge", "share": 50}, "added_cations_1e14_per_cm2": {"Ge": 3.63, "Pm": 3.63}, "method": "Learned potentials made this structure. NEP89 quenched the two films, and PET-MAD relaxed them, and then, with every mass set to 25 u, melted the middle of the stack at 5000 K, held it at 3200 K for 4.5 ps, cooled it to 1400 K in 9 ps and then to 100 K, and relaxed it. r²SCAN in our DFT code at 500 eV (PAW, Γ point, dipole correction) then relaxed it for up to 12 steps, towards 0.12 eV/Å. Atoms tagged 0 stayed where the potentials put them, and those tagged 2 moved as one body. The undoped stacks' and crystalline oxides' values were calculated beforehand in our DFT code, with the same PAW files. A threshold shift is the vacuum step of a blank, which is the same stack with a layer of HfO₂, less this stack's. The learned potential is poor for open 4f shells, so it melted La in place of Pm, and only the DFT relaxation tells the two apart. There Pm is trivalent, with its 4f electrons held in the core, so their levels are left out of the gap.", "check_against_measurements": "This method missed its check: for six elements, differences between mean shifts were 0.32 V off, where 0.25 was allowed and predicting no change gives 0.44. That supports a large change's direction, and not its size. The other quantities are unchecked. No measured shift was compared for Ge. No measured shift was compared for Pm.", "limits": "There is no silicon channel, gate metal or fixed charge, and the layer was put at the interface by hand. The potentials have no explicit long-range electrostatics. PET-MAD's energies favour large dipoles more than r²SCAN's do, so it probably exaggerates differences between layers. The slab's free faces can set its gap. The melt's height is fixed by an assumed volume for each oxide, which the added thickness mostly repeats.", "note": "This is one small glass. Its step scatters from glass to glass by 0.6 to 1.2 V, depending on the layer, so only the mean of many is a prediction. A state's shares are as our DFT code divides it among the atoms, and another division would give other shares.", "caution": "Some of these results are doubtful; see the notes after them.", "zero_of_the_shifts": "The blank only adds HfO₂ to HfO₂, which should shift nothing, yet its vacuum step lies 0.26 ± 0.05 V from that of the stack with no layer, for an unknown cause. So the zero of these shifts is unsure by about that much, and those from the blank were mostly more negative than the measured ones. This layer's mean shift is negative from the blank and positive from the stack with no layer, so the calculation doesn't show which way it moves a threshold.", "threshold_shift_of_all_cells_V": {"mean": -0.233, "standard_error": 0.072, "cells": 126, "mean_from_the_stack_with_no_layer": 0.036}, "r2SCAN": {"vacuum_step_hafnia_less_silica_eV": -0.786, "slab_gap_eV": 3.998, "highest_filled_state_shares": {"Si": 0.0, "O": 0.95, "Hf": 0.02, "Pm": 0.01, "Ge": 0.02}, "lowest_empty_state_shares": {"Si": 0.06, "O": 0.61, "Hf": 0.08, "Pm": 0.11, "Ge": 0.15}, "threshold_shift_V": -1.079, "largest_force_left_eV_per_angstrom": 0.117, "dopants": {"Ge": {"effective_coordination_number": 4.21, "oxygen_bond_angstrom": 1.795, "share_of_its_oxygens_on_Si": 0.11, "share_of_its_oxygens_on_Hf": 0.67}, "Pm": {"effective_coordination_number": 4.57, "oxygen_bond_angstrom": 2.342, "share_of_its_oxygens_on_Si": 0.53, "share_of_its_oxygens_on_Hf": 0.27}}, "Si_O_Si_bridges": 42, "oxygens_on_one_Si": 12, "O_O_bonds": 0}, "structure_from_the_learned_potentials": {"cell_angstrom": [10.5, 10.5, 29.0], "elements": "Si O O O O Si O Si O O O O O O O O Si O O O O Si Si O Si Si Si Si O O O O O O O O O Si O O O Si Si O O O Si O Si Si Si Si O O Si O O O O O O O Si Si O O Si Si O Si O O O O O O O Hf O O O O O O Hf Hf Hf Hf Hf Hf Hf O O Hf Hf Hf Hf Hf Hf Hf Hf Hf Hf O O O O O Hf O O O Hf O O Hf O O O O O O O O O O O O O Hf O O Hf O O O O O Hf O O O O O O O O O O O Pm O O Ge Pm O O Pm Pm Ge Ge Ge O O O O", "tags": "0000011001100101111111111000100010000001101111100111010010010100111111102211121211121211122221211111122122122111212211122212221222112222111221121111111111111111111111", "positions_angstrom": [[9.438, 1.567, 7.254], [3.667, 6.087, 7.413], [10.252, 8.343, 5.633], [7.912, 2.169, 7.407], [0.241, 3.894, 8.535], [2.629, 9.325, 12.611], [3.49, 1.944, 10.032], [0.986, 3.529, 7.162], [6.335, 0.138, 7.168], [6.192, 5.96, 11.771], [5.42, 3.39, 11.001], [3.45, 8.221, 8.936], [4.907, 9.695, 5.276], [0.957, 1.944, 10.767], [9.073, 8.654, 8.133], [2.754, 6.165, 13.715], [0.906, 7.124, 11.443], [9.864, 3.021, 13.08], [1.117, 5.834, 10.447], [6.659, 10.129, 13.259], [4.181, 9.216, 13.126], [6.269, 7.157, 10.663], [7.005, 10.481, 14.851], [2.212, 8.071, 11.623], [10.353, 5.088, 9.621], [6.342, 1.71, 7.523], [2.511, 9.424, 8.346], [1.383, 8.343, 5.837], [2.653, 0.151, 11.73], [2.467, 2.821, 7.284], [5.47, 8.047, 7.217], [5.261, 2.635, 6.707], [3.846, 8.612, 18.114], [9.355, 0.16, 6.473], [1.267, 4.969, 6.487], [10.402, 2.577, 6.398], [9.43, 6.233, 8.873], [3.481, 10.419, 5.688], [10.253, 1.352, 8.648], [1.837, 10.381, 9.403], [5.427, 6.597, 9.403], [2.72, 5.62, 6.167], [6.01, 4.339, 12.164], [9.462, 4.659, 10.903], [5.956, 1.78, 9.082], [5.707, 8.527, 11.302], [10.003, 1.322, 10.272], [7.583, 8.795, 5.888], [6.082, 9.27, 6.353], [5.07, 1.938, 10.392], [5.445, 9.817, 12.243], [9.138, 7.702, 9.435], [2.229, 6.995, 5.403], [8.767, 2.284, 10.695], [9.071, 9.065, 6.544], [2.196, 9.582, 5.118], [9.739, 10.479, 11.1], [1.453, 8.596, 7.443], [3.56, 4.339, 5.5], [7.746, 7.631, 10.24], [3.37, 10.364, 7.328], [10.233, 7.975, 10.642], [4.518, 7.212, 8.226], [3.714, 2.834, 6.187], [3.873, 4.845, 15.803], [0.269, 7.044, 13.002], [4.492, 3.927, 16.969], [8.944, 3.429, 11.835], [4.983, 4.364, 13.382], [2.248, 1.028, 10.473], [5.31, 0.667, 11.377], [3.457, 1.497, 5.257], [0.296, 9.749, 21.856], [3.801, 1.975, 22.064], [8.156, 9.309, 15.003], [10.29, 0.686, 17.928], [7.813, 10.25, 17.714], [7.299, 0.503, 23.444], [5.561, 3.264, 20.231], [7.295, 9.749, 21.857], [1.961, 0.662, 19.597], [5.717, 5.858, 20.124], [2.072, 3.725, 20.264], [5.547, 6.91, 23.875], [7.173, 4.461, 19.63], [3.799, 0.501, 23.443], [9.392, 9.671, 16.66], [7.335, 9.638, 19.721], [2.014, 7.573, 18.061], [2.047, 8.34, 22.34], [9.048, 3.093, 22.36], [9.046, 4.467, 23.829], [2.049, 1.653, 23.88], [0.323, 9.963, 19.75], [5.548, 8.34, 22.34], [0.219, 4.484, 19.795], [1.95, 1.69, 17.759], [5.984, 1.117, 17.394], [5.305, 7.15, 18.624], [3.955, 4.472, 19.746], [3.871, 10.075, 19.542], [7.297, 5.76, 23.454], [3.797, 5.76, 23.454], [5.841, 0.417, 19.37], [9.047, 6.909, 23.875], [5.546, 9.714, 23.807], [5.399, 8.609, 20.196], [2.046, 4.467, 23.829], [5.549, 3.092, 22.361], [1.633, 7.329, 16.052], [5.77, 10.326, 15.864], [1.992, 10.436, 16.645], [0.297, 5.759, 23.453], [5.416, 4.747, 18.039], [3.796, 4.5, 21.875], [0.298, 0.503, 23.443], [8.968, 3.225, 20.212], [1.228, 2.32, 15.896], [3.951, 0.952, 18.016], [0.297, 4.501, 21.873], [5.547, 4.468, 23.828], [7.298, 4.502, 21.874], [0.617, 6.125, 18.683], [0.298, 1.978, 22.064], [9.05, 9.712, 23.808], [2.046, 6.909, 23.873], [7.62, 5.336, 15.034], [3.798, 7.223, 22.058], [0.297, 7.223, 22.056], [9.048, 8.339, 22.34], [7.267, 7.838, 18.756], [8.966, 5.667, 20.141], [2.05, 3.092, 22.36], [9.049, 1.652, 23.882], [7.297, 7.223, 22.057], [7.3, 1.978, 22.065], [0.128, 8.671, 18.109], [7.656, 2.5, 18.1], [9.21, 7.074, 18.768], [5.551, 1.652, 23.882], [2.049, 9.714, 23.808], [1.962, 8.599, 20.021], [9.201, 8.541, 20.234], [3.793, 9.748, 21.855], [2.693, 1.347, 14.039], [0.142, 3.012, 18.406], [8.956, 7.519, 16.665], [8.057, 5.425, 17.872], [0.546, 4.914, 14.893], [7.504, 3.808, 12.503], [4.906, 6.431, 14.448], [5.96, 7.019, 16.57], [10.274, 0.174, 15.029], [7.608, 6.358, 16.413], [9.109, 3.322, 15.206], [5.305, 2.69, 16.383], [8.992, 0.577, 20.034], [2.516, 3.568, 14.188], [9.65, 9.431, 13.044], [9.17, 1.929, 18.848], [1.251, 6.462, 14.562], [1.547, 0.558, 15.077], [7.692, 1.415, 15.141], [3.356, 6.226, 18.834], [1.536, 9.431, 13.788], [3.237, 3.452, 17.948]]}, "structure_after_r2SCAN": {"cell_angstrom": [10.5, 10.5, 29.0], "elements": "Si O O O O Si O Si O O O O O O O O Si O O O O Si Si O Si Si Si Si O O O O O O O O O Si O O O Si Si O O O Si O Si Si Si Si O O Si O O O O O O O Si Si O O Si Si O Si O O O O O O O Hf O O O O O O Hf Hf Hf Hf Hf Hf Hf O O Hf Hf Hf Hf Hf Hf Hf Hf Hf Hf O O O O O Hf O O O Hf O O Hf O O O O O O O O O O O O O Hf O O Hf O O O O O Hf O O O O O O O O O O O Pm O O Ge Pm O O Pm Pm Ge Ge Ge O O O O", "tags": "0000011001100101111111111000100010000001101111100111010010010100111111102211121211121211122221211111122122122111212211122212221222112222111221121111111111111111111111", "positions_angstrom": [[9.438, 1.567, 7.254], [3.667, 6.087, 7.413], [10.252, 8.343, 5.633], [7.912, 2.169, 7.407], [0.241, 3.894, 8.535], [2.649, 9.302, 12.505], [3.428, 2.001, 9.968], [0.986, 3.529, 7.162], [6.335, 0.138, 7.168], [6.088, 6.045, 11.808], [5.349, 3.506, 10.849], [3.45, 8.221, 8.936], [4.907, 9.695, 5.276], [0.923, 1.912, 10.784], [9.073, 8.654, 8.133], [2.658, 6.118, 13.571], [0.907, 7.127, 11.388], [9.79, 3.072, 13.019], [1.104, 5.812, 10.433], [6.665, 10.193, 13.099], [4.202, 9.194, 13.039], [6.243, 7.198, 10.645], [7.04, 10.565, 14.663], [2.238, 8.03, 11.546], [10.338, 5.081, 9.609], [6.342, 1.71, 7.523], [2.511, 9.424, 8.346], [1.383, 8.343, 5.837], [2.727, 0.099, 11.596], [2.467, 2.821, 7.284], [5.47, 8.047, 7.217], [5.261, 2.635, 6.707], [3.807, 8.592, 17.92], [9.355, 0.16, 6.473], [1.267, 4.969, 6.487], [10.402, 2.577, 6.398], [9.43, 6.233, 8.873], [3.481, 10.419, 5.688], [10.253, 1.352, 8.648], [1.792, 10.4, 9.348], [5.434, 6.586, 9.387], [2.72, 5.62, 6.167], [5.927, 4.375, 12.082], [9.416, 4.66, 10.86], [5.931, 1.778, 9.064], [5.696, 8.632, 11.14], [9.97, 1.302, 10.272], [7.583, 8.795, 5.888], [6.082, 9.27, 6.353], [5.006, 2.013, 10.335], [5.421, 9.881, 12.138], [9.135, 7.699, 9.431], [2.229, 6.995, 5.403], [8.731, 2.274, 10.65], [9.071, 9.065, 6.544], [2.196, 9.582, 5.118], [9.693, 10.458, 11.074], [1.453, 8.596, 7.443], [3.56, 4.339, 5.5], [7.756, 7.58, 10.254], [3.37, 10.364, 7.328], [10.255, 7.996, 10.596], [4.518, 7.212, 8.226], [3.714, 2.834, 6.187], [3.783, 4.834, 15.646], [0.23, 7.094, 12.934], [4.468, 3.925, 16.78], [8.869, 3.435, 11.772], [4.878, 4.326, 13.276], [2.223, 1.037, 10.423], [5.251, 0.772, 11.346], [3.457, 1.497, 5.257], [0.248, 9.702, 21.64], [3.753, 1.928, 21.849], [8.163, 9.357, 14.798], [10.254, 0.664, 17.742], [7.787, 10.232, 17.53], [7.251, 0.456, 23.229], [5.517, 3.232, 20.004], [7.247, 9.702, 21.642], [1.92, 0.609, 19.394], [5.676, 5.833, 19.922], [2.023, 3.677, 20.042], [5.499, 6.863, 23.66], [7.131, 4.434, 19.413], [3.751, 0.454, 23.228], [9.372, 9.673, 16.48], [7.295, 9.594, 19.511], [1.978, 7.545, 17.911], [1.999, 8.293, 22.125], [9.0, 3.046, 22.145], [8.998, 4.42, 23.614], [2.001, 1.606, 23.664], [0.27, 9.933, 19.551], [5.5, 8.293, 22.125], [0.175, 4.455, 19.586], [1.941, 1.692, 17.596], [5.955, 1.129, 17.236], [5.262, 7.115, 18.411], [3.915, 4.448, 19.551], [3.846, 10.044, 19.353], [7.249, 5.712, 23.239], [3.749, 5.713, 23.239], [5.815, 0.383, 19.201], [8.999, 6.862, 23.66], [5.498, 9.667, 23.592], [5.36, 8.568, 19.986], [1.997, 4.42, 23.614], [5.501, 3.045, 22.146], [1.584, 7.361, 15.9], [5.795, 10.402, 15.665], [2.031, 10.501, 16.439], [0.249, 5.712, 23.238], [5.389, 4.768, 17.829], [3.748, 4.453, 21.66], [0.25, 0.456, 23.228], [8.923, 3.19, 20.009], [1.194, 2.369, 15.754], [3.938, 0.959, 17.872], [0.248, 4.454, 21.658], [5.499, 4.421, 23.613], [7.25, 4.455, 21.659], [0.575, 6.096, 18.49], [0.25, 1.931, 21.849], [9.002, 9.665, 23.593], [1.998, 6.862, 23.658], [7.604, 5.322, 14.813], [3.75, 7.176, 21.843], [0.249, 7.176, 21.841], [9.0, 8.292, 22.125], [7.217, 7.804, 18.522], [8.91, 5.63, 19.904], [2.002, 3.045, 22.145], [9.001, 1.605, 23.667], [7.249, 7.176, 21.842], [7.252, 1.93, 21.85], [0.089, 8.648, 17.905], [7.616, 2.481, 17.909], [9.166, 7.036, 18.536], [5.502, 1.605, 23.667], [2.001, 9.668, 23.593], [1.905, 8.549, 19.827], [9.153, 8.496, 20.012], [3.745, 9.701, 21.64], [2.565, 1.463, 13.788], [0.082, 2.995, 18.199], [8.908, 7.512, 16.433], [8.017, 5.4, 17.624], [0.47, 4.933, 14.807], [7.413, 3.826, 12.384], [4.796, 6.338, 14.29], [5.894, 6.99, 16.304], [10.28, 0.163, 14.871], [7.553, 6.36, 16.182], [9.037, 3.42, 15.069], [5.297, 2.701, 16.204], [8.948, 0.548, 19.844], [2.382, 3.638, 14.14], [9.718, 9.402, 12.986], [9.131, 1.902, 18.656], [1.183, 6.47, 14.452], [1.52, 0.638, 14.895], [7.754, 1.479, 14.951], [3.318, 6.197, 18.647], [1.544, 9.454, 13.655], [3.225, 3.436, 17.759]]}, "notes_on_the_results": {"known_limit": "Where our DFT code holds a lanthanide's 4f shell in the core, it uses pslibrary's PAW files with an added f projector. That projector was set by agreement with VASP, so a repeat in VASP isn't wholly independent. "}, "run_times": ["melt and quench of 2 cells with the learned potential PET-MAD, 64 runs (166 atoms): 2,229 to 7,440 s each on 4 vCPUs (AMD EPYC, Intel Xeon).", "r²SCAN relaxation in our DFT code, 127 runs (166 atoms): 146 to 2,264 s each on 16 vCPUs (AMD EPYC, Intel Xeon).", "HSE06 single point in our DFT code, 4 runs (166 atoms): 524 to 1,050 s each on 16 vCPUs (AMD EPYC, Intel Xeon)."]}